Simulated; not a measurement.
{"formula": "SrRu4Sb12", "space_group": "Im-3", "property": "pair of antisites", "of": {"defect": "Sb and Sr on each other's sites", "ends_as": "another defect, in which an exchanged atom lies far from the site that it was given", "charge": 0}, "method": {"name": "r²SCAN supercell, relaxed in a fixed cell", "program": "dft", "known_error": "It wasn't checked against measurement; in our tests larger cells changed it by up to 0.52 eV, and may change it by more where the two atoms aren't neighbours or leave their sites."}, "notes": ["Two nearby atoms of unlike elements, from among Ru, Sb and Sr, were exchanged in a supercell of 51 atoms that repeats every 9.4 Å, and all atoms were relaxed in the fixed cell.", "The values leave out spin–orbit coupling."], "structure": {"cell": {"a": 9.355}, "sites": [["Sr", "2a", 0, 0, 0], ["Ru", "8c", 0.25, 0.25, 0.25], ["Sb", "24g", 0, 0.1586, 0.3433]], "relaxed_in": "r²SCAN", "starting_structure": "a calculated one from the Materials Project"}, "values": {"energy_to_exchange_two_nearby_atoms_eV": 2.69}, "ground_state": {"method": "r²SCAN", "program": "dft", "energy_above_hull_meV_per_atom": 0, "magnetic_order": "none"}, "notes_on_the_results": {"notes": ["The cheapest pair that stays exchanged is Sb–Sr (3.54 Å), whose exchange takes 2.69 eV.", "The exchanged Sb ends 1.4 Å from the site that it was given, so the energy is that of what the swap turns into, and not of a plain pair of antisites. The distances that shorten by 0.4 Å or more, to under 3.6 Å, are 2 Ru–Sb from 4.05 to 2.85 Å, 1 Sb–Sb from 3.54 to 2.84 Å, 2 Sb–Sb from 3.54 to 2.96 Å and 2 Sb–Sb from 3.94 to 3.49 Å. In all, 2 Sb move by 0.6 to 1.4 Å.", "A learned potential (PET-OMat) finds that Sb–Sr (3.54 Å) goes back, so DFT started that pair from the undistorted crystal. Also relaxed: another Sb–Sr (3.54 Å), at the same energy; Sb–Sr (5.85 Å) from a pushed guess, 0.53 eV higher; Sb–Sr (5.85 Å) from its first guess, 0.60 eV higher; Ru–Sb (4.57 Å), 0.63 eV higher; Ru–Sb (4.55 Å), 1.11 eV higher; Ru–Sr (4.05 Å) from a pushed guess, 1.66 eV higher; Ru–Sr (4.05 Å) from its first guess, 1.88 eV higher. Part of that comparison is only on the relaxation's coarser k-points. Ru–Sb (2.64 Å) doesn't count, since on relaxing one of the two atoms goes back to its own site."]}, "run_times": {"this_property": ["The learned potential PET-OMat, relaxations of a supercell with an antisite pair, 2 runs (51 atoms): 36 s (4 defect positions) and 84 s (3 defect positions) on 16 vCPUs (AMD EPYC).", "r²SCAN relaxation in a fixed cell, 9 runs (51 atoms, 15 k-points): from 57 s (6 steps) to 4.6 min (23 steps) on 16 vCPUs (AMD EPYC), summing to 16 min.", "r²SCAN single point, 18 runs: from 23 s (17 atoms, 432 k-points) to 3.0 min (51 atoms, 144 k-points) on 16 vCPUs (AMD EPYC), summing to 29 min.", "r²SCAN single point (17 atoms, 45 k-points): 16 s on 4 vCPUs (AMD EPYC).", "Together these used 13 vCPU-hours.", "Its runs, timed or not, include those on the perfect crystal."]}}